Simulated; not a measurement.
{"formula": "CaSiO3", "space_group": "P2_1/c", "property": "effective masses", "method": {"name": "r²SCAN without spin–orbit coupling or phonons, as the bare bands' conductivity masses, averaged over each edge's carriers at 300 K", "program": "The DFT code and BoltzTraP2 26.3.1", "known_error": "We have no test on bands as narrow as its holes', whose masses depend strongly on the functional, and whose real carriers often hop as small polarons, while in our tests the electrons' masses of 12 semiconductors were 8% off HSE06's."}, "notes": ["A carrier's mass is the harmonic mean over directions.", "The distance to the next band is the least at one k-point, among the states within 0.1 eV of the edge.", "Values are capped at 50 mₑ. A heavier mass is only rough, and the interpolation's noise can make it far too light.", "Coordinates of k are in the reciprocal axes of the conventional cell.", "The remaining notes are on the crystal's structure and ground state.", "A crystal with this formula and space group has been made, but this one began from another, predicted structure, and needn't have the same arrangement of atoms.", "The gap in r²SCAN is typically 20 to 30% too narrow, by our tests."], "caution": "The crystal's structure or ground state is in some doubt; see the notes after the results.", "structure": {"cell": {"a": 7.144, "b": 5.92, "c": 12.83, "beta": 115.28}, "sites": [["Ca", "4e", 0.2153, 0.1063, 0.1257], ["Ca", "4e", 0.2573, 0.5756, 0.35], ["Si", "4e", 0.1501, 0.0896, 0.4071], ["Si", "4e", 0.4451, 0.6539, 0.1241], ["O", "4e", 0.0095, 0.6263, 0.8502], ["O", "4e", 0.0448, 0.1694, 0.9044], ["O", "4e", 0.3028, 0.1096, 0.3382], ["O", "4e", 0.3142, 0.0607, 0.5448], ["O", "4e", 0.3888, 0.6207, 0.5484], ["O", "4e", 0.4282, 0.6721, 0.2433]], "relaxed_in": "r²SCAN", "starting_structure": "a calculated one from the Alexandria database"}, "values": {"electron_mass_mₑ": 0.48, "electron_masses_by_direction_mₑ": {"at 27° from the normal to the bc plane": 0.46, "along b": 0.47, "at 5° from [10−1]": 0.49}, "electron_density_of_states_mass_mₑ": 0.47, "effective_density_of_conduction_states_at_300_K_per_cm3": 8.1e+18, "conduction_bottom_at": "Γ", "distance_to_the_next_conduction_band_eV": 0.88, "hole_mass_mₑ": 7.4, "hole_masses_by_direction_mₑ": {"along b": 3.6, "along c": 8.6, "normal to the bc plane": "over 50"}, "hole_density_of_states_mass_mₑ": 8.7, "effective_density_of_valence_states_at_300_K_per_cm3": 6.5e+20, "valence_top_at": "zone-boundary point k = (0.5, 0, 0)", "distance_to_the_next_valence_band_eV": 0.0}, "ground_state": {"method": "r²SCAN", "program": "dft", "energy_above_hull_meV_per_atom": 30, "magnetic_order": "none"}, "notes_on_the_results": {"notes": ["Holes, whose edge lies at the zone-boundary point k = (0.5, 0, 0): 3.65 mₑ along b, 8.56 along c and 62 normal to the bc plane, with a harmonic mean of 7.38. Their density-of-states mass, with all bands and valleys, is 8.72 mₑ. At the edge's own wavevector, the next band lies 0.08 eV lower. Among the states within 0.1 eV of the edge, that vertical distance falls to zero.", "The remaining notes are on the crystal's structure and ground state.", "The crystal lies 30 meV per atom above another structure of this formula, a measured one (COD 9005777) in space group P-1."]}, "run_times": {"this_property": ["r²SCAN single point with band energies, 6 runs (40 atoms, 24 k-points): from 10 s (bands at 1 k-point) to 58 s (bands at 192 k-points) on 16 vCPUs (AMD EPYC), summing to 3.5 min.", "BoltzTraP2, band interpolation and Boltzmann transport (40 atoms, 9 bands, 428 irreducible k-points): 5 s on 4 vCPUs (Intel Xeon).", "Together these used 57 vCPU-minutes."]}}